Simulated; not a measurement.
{"series": "GaN with 16 La on cation sites, in a cell of 48 formula units, as a film", "what_changes": "the strain", "about": "These values are gathered from the members' own records, and the series may have further members that aren't given here. A pair of members is compared in the methods that have both. The methods disagree on it if two put it in opposite orders, each by more than any stated margin, and it's otherwise too close to tell if one is within that margin. Signs are counted likewise. A percentage is null where the mean size is within the margin. Agreement between methods doesn't show that they're right.", "quantities": [{"quantity": "the wurtzite phase's gap, in eV", "methods_and_checks": ["DFT, from structures that the learned potential PET-MAD proposed. Each semilocal functional has its own relaxations, and any other method is a single point on those of r²SCAN+rVV10. A film is a bulk cell, strained from its own composition's stress-free wurtzite phase. The gap counts a defect's level. The nearest checks against measurements follow. The HSE06 gap, against AlScN, AlBN, AlYN and ZnMgO films: 12% off on 13 values (mark 10%); the changes are 39% off; 7 of 8 go the right way. This missed our marks."], "members": [{"member": "-3%", "r²SCAN+rVV10": 1.61, "r²SCAN": 1.63, "PBEsol": 1.2, "LDA": 1.31, "HSE06": 2.38}, {"member": "-2%", "r²SCAN+rVV10": 1.56, "r²SCAN": 1.57, "PBEsol": 1.17, "LDA": 1.27, "HSE06": 2.35}, {"member": "-1%", "r²SCAN+rVV10": 1.53, "r²SCAN": 1.54, "PBEsol": 1.14, "LDA": 1.23, "HSE06": 2.31}, {"member": "0%", "r²SCAN+rVV10": 1.5, "r²SCAN": 1.52, "PBEsol": 1.12, "LDA": 1.2, "HSE06": 2.29}, {"member": "1%", "r²SCAN+rVV10": 1.48, "r²SCAN": 1.49, "PBEsol": 1.1, "LDA": 1.18, "HSE06": 2.27}, {"member": "2%", "r²SCAN+rVV10": 1.47, "r²SCAN": 1.47, "PBEsol": 1.09, "LDA": 1.18, "HSE06": 2.25}, {"member": "3%", "r²SCAN+rVV10": 1.47, "r²SCAN": 1.52, "PBEsol": 1.1, "LDA": 1.18, "HSE06": 2.24}], "agreement": {"margin": 0.03, "all methods": {"on_each_member's_sign": {"agree": 7, "disagree": 0}, "on_each_pair's_order": {"agree": 11, "disagree": 0, "too_close_to_tell": 10}}, "r²SCAN against r²SCAN+rVV10": {"on_each_member's_sign": {"agree": 7, "disagree": 0}, "on_each_pair's_order": {"agree": 12, "disagree": 0, "too_close_to_tell": 9}, "mean_difference": 0.0171, "mean_absolute_difference_as_percent_of_the_mean_size": 1.1, "mean_absolute_difference_in_changes_between_members_as_percent_of_their_mean_size": 27.7}, "PBEsol against r²SCAN+rVV10": {"on_each_member's_sign": {"agree": 7, "disagree": 0}, "on_each_pair's_order": {"agree": 12, "disagree": 0, "too_close_to_tell": 9}, "mean_difference": -0.386, "mean_absolute_difference_as_percent_of_the_mean_size": 25.4, "mean_absolute_difference_in_changes_between_members_as_percent_of_their_mean_size": 23.1}, "LDA against r²SCAN+rVV10": {"on_each_member's_sign": {"agree": 7, "disagree": 0}, "on_each_pair's_order": {"agree": 13, "disagree": 0, "too_close_to_tell": 8}, "mean_difference": -0.296, "mean_absolute_difference_as_percent_of_the_mean_size": 19.5, "mean_absolute_difference_in_changes_between_members_as_percent_of_their_mean_size": 9.2}, "HSE06 against r²SCAN+rVV10": {"on_each_member's_sign": {"agree": 7, "disagree": 0}, "on_each_pair's_order": {"agree": 12, "disagree": 0, "too_close_to_tell": 9}, "mean_difference": 0.781, "mean_absolute_difference_as_percent_of_the_mean_size": 51.5, "mean_absolute_difference_in_changes_between_members_as_percent_of_their_mean_size": 16.9}}}]}